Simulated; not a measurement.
{"formula": "SmCo2In", "space_group": "Pmma", "property": "phonon-limited electrical resistivity", "method": {"name": "Harmonic phonons and their coupling to each spin's electrons by linear response in PBEsol, without spin–orbit coupling, and then the Boltzmann equation with the spins held in the ground state's order, whose result our own script scales to the converged plasma energies", "program": "our DFT code", "known_error": "It leaves out magnons and disorder of the spins, and in our tests it gave 0.24 to 0.79 times the measured resistivities of seven magnets that are ordered at 300 K, and Fe's current a polarisation of 21%, against 77% measured in a film (arXiv:2412.20531), but no crystal in those tests has 4f moments."}, "notes": ["The mesh of phonons stands for a supercell 12 Å wide.", "Magnons and disorder of the spins are left out. They add to the resistivity and mix the two spins' currents, the more so the nearer the ordering temperature is, which isn't calculated here. The 4f electrons of Sm are held in the core, so their moments neither scatter the carriers here nor count in telling which spin is the majority.", "A magnet's phonons are interpolated plainly, with no correction from the mesh for the Fermi surface, which can put λ a fifth or more off.", "These numbers are for spins that are held in order, which can itself make directions differ. If the real crystal orders only below 300 K, or not at all, then at 300 K its current isn't polarised, and any disordered moments may scatter more than the phonons do.", "It's in PBEsol since we don't run r²SCAN's linear response on magnets.", "The remaining notes are on the crystal's structure and ground state.", "Sm is calculated as trivalent, with its 4f electrons held in the core, so their moment and levels are left out. Its PAW file is pslibrary's, regenerated with an added f projector that was set by agreement with VASP.", "r²SCAN puts the magnetic metals Cr, Fe and Co too low in energy beside many of their compounds, so one that has been made can seem unstable, most of all where that element is among its competing phases.", "r²SCAN can give a metal moments that are too large, or that the real one lacks, and can choose the wrong order."], "caution": "Some of these results are doubtful; see the notes after them.", "values": {"resistivity_300K_microohm_cm": 180, "resistivity_by_axis_300K_microohm_cm": {"a": 160, "c": 280}, "current_weighted_mean_free_path_300K_nm": 1.4, "size_of_the_currents_spin_polarisation_percent": 0, "carriers_by_spin": {"each": {"plasma_energy_eV": 1.8, "states_at_fermi_level_per_eV_per_atom": 0.7, "electron_phonon_coupling_lambda": 1.41, "transport_electron_phonon_coupling": 1.11}}}, "structure": {"cell": {"a": 5.05, "b": 4.01, "c": 7.398}, "sites": [["Sm", "2e", 0.25, 0, 0.2942], ["Co", "2b", 0, 0.5, 0], ["Co", "2e", 0.25, 0, 0.9221], ["In", "2f", 0.25, 0.5, 0.656]], "relaxed_in": "r²SCAN", "starting_structure": "a calculated one from the Materials Project"}, "ground_state": {"method": "r²SCAN", "program": "our DFT code", "energy_above_hull_meV_per_atom": 43, "magnetic_order_without_4f_moments": "antiferromagnetic", "kind_of_order_is_decided_in_this_method": false}, "notes_on_the_results": {"notes": ["The values aren't for the structure given, but for the one to which it relaxes again in PBEsol, where its volume is 5.6% smaller and its cell's proportions change by 3%. The moments within its atoms' spheres are 37% below the ground state's.", "The resistivity that is given without an axis is the inverse of the conductivity's mean over directions, any mean free path is a mean too, and each plasma energy a root mean square. The mean free path is so short that a real crystal's resistivity would begin to saturate.", "The two spins conduct alike along every direction, so the current isn't polarised.", "Any mean free path isn't scaled to the converged plasma energies, and its convergence wasn't checked. With an eighth of the points on the mesh for the Fermi surface, the resistivity differs by up to 10%. For any spin that carries much of the current, the full mesh's density of states is within 3% of the converged one. The phonons' own mesh wasn't refined. The phonons were calculated directly at none of the wavevectors that would double the magnetic cell, so an instability there could be missed.", "The remaining notes are on the crystal's structure and ground state.", "The magnetic order is undecided, since the lowest states are too close to rank with confidence."]}, "run_times": {"this_property": ["Our DFT code, PBEsol single point (16 atoms, 40 k-points, spin-polarised): 79 s on 4 vCPUs (Intel Xeon).", "Our DFT code, PBEsol single point (16 atoms, 330 k-points, spin-polarised): 61 s on 16 vCPUs (Intel Xeon).", "Our DFT code, PBEsol relaxation (16 atoms, 140 k-points, spin-polarised, 7 steps): 6.8 min on 16 vCPUs (Intel Xeon).", "Our DFT code, PBEsol DFPT electron–phonon coupling with its ground state and Boltzmann resistivity (16 atoms, 243 k-points, 9-point q-mesh, 4,608-point fine k- and q-mesh, spin-polarised): 8.0 h on 60 vCPUs (Intel Xeon).", "Together these used 484 vCPU-hours."]}}